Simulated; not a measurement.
{"formula": "AuIrS2", "space_group": "R-3m", "property": "band gap", "method": {"name": "HSE06, without phonons or spin–orbit coupling, but for the values that name the coupling", "program": "dft", "known_error": "In our tests on nine compounds of Pd, Pt or Ir without moments, none an oxide, fluoride or chloride, HSE06 missed the measured gap by 0.3 eV on average, either way."}, "notes": ["In our tests on eight semiconductors of Ru or Ir, HSE06's gaps were 0.3 eV wider than measured on average, and r²SCAN's were the nearer in six.", "HSE06's band edges were sought on its k-mesh, at points where the ground state's bands lie at or near their edges, and where its own levels pointed to a narrower gap. So a place that symmetry doesn't fix is usually taken from those bands, and is only rough.", "The change that spin–orbit coupling makes to the gap is from HSE06 made self-consistent with it.", "Coordinates of k are in the reciprocal axes of the conventional cell."], "values": {"band_gap_eV": 2.08, "gap_type": "indirect", "valence_top_at": "near k = (0, 0.17, 1.32)", "conduction_bottom_at": "near k = (0, 0.31, 0.86)", "least_direct_gap_eV": 2.5, "least_direct_gap_at": "near k = (0, 0.26, 1)", "band_gap_with_spin_orbit_eV": 2.09, "least_direct_gap_with_spin_orbit_eV": 2.51}, "structure": {"cell": {"a": 3.581, "c": 20.761}, "sites": [["Au", "3a", 0, 0, 0], ["Ir", "3b", 0, 0, 0.5], ["S", "6c", 0, 0, 0.1109]], "relaxed_in": "r²SCAN", "starting_structure": "a guess, made by putting other elements into a known structure and scaling its cell"}, "ground_state": {"method": "r²SCAN", "program": "dft", "energy_above_hull_meV_per_atom": 0, "band_gap_eV": 1.3, "band_gap_with_spin_orbit_eV": 1.31, "magnetic_order": "none"}, "notes_on_the_results": {"notes": ["The remaining notes are on the crystal's structure and ground state.", "The crystal's relaxation began in space group P2_1/m with 8 atoms in the primitive cell, and ended within 0.03 Å of the higher symmetry of space group R-3m."]}, "run_times": {"this_property": ["HSE06 single point with band energies, 2 runs (4 atoms): 8 s (49 k-points, bands at 3 k-points) and 13 s (256 k-points, bands at 6 k-points) on 16 vCPUs (AMD EPYC).", "HSE06+SOC single point with band energies (4 atoms, 49 k-points, bands at 3 k-points): 28 s on 16 vCPUs (AMD EPYC).", "Together these used 13 vCPU-minutes."]}}